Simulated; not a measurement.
{"formula": "Sr3Sn4Bi", "space_group": "I4/mcm", "property": "Mössbauer parameters", "of": {"nucleus": "119Sn"}, "method": {"name": "r²SCAN", "program": "dft", "known_error": "In our tests its isomer shifts missed 27 measured ones by 0.12 mm/s on average, and its splittings were typically a quarter off, and too large for tin(II)."}, "notes": ["The parameters are for atoms at rest. Velocities are for the γ ray of 23.87 keV. The splitting has the sign of eQVzz, for the excited level's tabulated quadrupole moment Q of −132 mb (Stone, IAEA, INDC(NDS)-0833, 2021).", "The isomer shift is against CaSnO₃ or SnO₂, from the density at the nucleus by a straight line that is fitted to the measured shifts of 27 sites. How well it ranks similar crystals hasn't been tested.", "Spin–orbit coupling is left out, which can move the gradients at and beside Sn and Bi. In our tests it moved some heavy elements' by next to nothing, and Bi's in Bi₂Se₃ by over half."], "values": {"sites": {"Sn": {"isomer_shift_mm_per_s": 2.28, "quadrupole_splitting_mm_per_s": -0.44, "Vzz_1e21_V_per_m2": 5.34, "asymmetry": 0.11, "Vzz_axis": "at 56° to its shortest bond (to Sn)"}}}, "structure": {"cell": {"a": 8.999, "c": 12.874}, "sites": [["Sr", "4a", 0, 0, 0.25], ["Sr", "8h", 0.1644, 0.6644, 0], ["Sn", "16l", 0.1437, 0.6437, 0.3073], ["Bi", "4c", 0, 0, 0]], "relaxed_in": "r²SCAN", "starting_structure": "a calculated one from the Materials Project"}, "ground_state": {"method": "r²SCAN", "program": "dft", "energy_above_hull_meV_per_atom": 13, "magnetic_order": "none"}, "notes_on_the_results": {"notes": ["By Löwdin's projections, Sn's valence shell holds 1.44 s and 2.67 p electrons, of which the p orbital along the axis of Vzz holds 0.82 electrons, and the two across it 0.93 each on average. These counts move charge from anions to cations, so they compare only between sites with like neighbours, and to about 0.03 electron. In our tests an imbalance of under 0.2 electron followed the gradient poorly. In a few test crystals an s electron was worth about +3.6 mm/s of shift, and a p electron −0.4."]}, "run_times": {"this_property": ["r²SCAN single point with electric field gradients, 2 runs (16 atoms): 13 s (200 k-points) and 19 s (7×7×7 k-mesh) on 16 vCPUs (AMD EPYC).", "r²SCAN single point (16 atoms, 200 k-points): 21 s on 16 vCPUs (AMD EPYC).", "Together these used 14 vCPU-minutes."]}}